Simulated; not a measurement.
{"formula": "CaCu2Al10", "space_group": "Fmmm", "property": "plasma frequency and Fermi velocity", "method": {"name": "r²SCAN", "program": "The DFT code and BoltzTraP2 26.3.1", "known_error": "In our tests on 28 metals, its plasma frequencies missed the measured ones by 13% in the median and were mostly too high, most of all in the magnets Fe and FeSn, at 1.7 and 2.6 times the measured."}, "notes": ["BoltzTraP2 interpolated the bands from 3215 irreducible k-points. The sums over the Fermi surface are at 300 K, without spin–orbit coupling. The plasma frequency is Drude's, unscreened. All electrons are taken to have one mean free path λ, which isn't calculated. Correlations that make electrons heavier are left out."], "values": {"plasma_frequency_eV": 6.39, "rms_fermi_velocity_1e5_m_per_s": 9.13, "resistivity_times_mean_free_path_1e-16_ohm_m2": 11.7, "lowest_plasma_frequency_eV": 4.81, "highest_plasma_frequency_eV": 7.98, "resistivity_times_mean_free_path_along_best_axis_1e-16_ohm_m2": 7.95, "resistivity_times_mean_free_path_along_worst_axis_1e-16_ohm_m2": 18.2}, "structure": {"cell": {"a": 5.128, "b": 12.428, "c": 13.484}, "sites": [["Ca", "4a", 0, 0, 0], ["Cu", "8d", 0.25, 0, 0.25], ["Al", "8e", 0.25, 0.25, 0], ["Al", "16m", 0, 0.1086, 0.3806], ["Al", "16m", 0, 0.1722, 0.18]], "relaxed_in": "r²SCAN", "starting_structure": "a calculated one from the Alexandria database"}, "ground_state": {"method": "r²SCAN", "program": "dft", "energy_above_hull_meV_per_atom": 54, "magnetic_order": "none"}, "notes_on_the_results": {"notes": ["The plasma frequency is 7.98 eV along c, 5.98 along a and 4.81 along b, with a root mean square of 6.39. On their own k-mesh, these sums have 0.31 states per eV and atom at the Fermi level.", "The resistivity times λ is 7.95 × 10⁻¹⁶ Ω m² along c, 13.4 along a and 18.2 along b, with a harmonic mean of 11.7."]}, "run_times": {"this_property": ["r²SCAN single point with band energies, 11 runs (13 atoms, 256 k-points): from 9 s (bands at 176 k-points) to 28 s (bands at 1,144 k-points) on 16 vCPUs (AMD EPYC), summing to 2.9 min.", "BoltzTraP2, band interpolation and Boltzmann transport, 4 runs (13 atoms): from 9 s (7 bands, 72 irreducible k-points) to 15 s (8 bands, 1,144 irreducible k-points) on 4 vCPUs (AMD EPYC), summing to 45 s.", "BoltzTraP2, band interpolation and Boltzmann transport (13 atoms, 8 bands, 3,215 irreducible k-points): 42 s on 32 vCPUs (AMD EPYC).", "Together these used 72 vCPU-minutes."]}}